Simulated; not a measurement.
{"formula": "Ni6AlSn", "space_group": "P4/mmm", "property": "Bader charges", "method": {"name": "r²SCAN, with Bader's analysis of the density", "program": "our DFT code", "known_error": "In our tests on over 100 crystals, our DFT code's and VASP's mean charges of an element differed by 0.01 e in the median, and by about 0.3 e at most, in perchlorates, where our DFT code's match a calculation with all the electrons."}, "notes": ["Sites are numbered by element in the order of the structure's list, and are given only where an element's atoms differ by 0.05 e or more.", "A Bader charge is not an oxidation state: in a salt it's usually smaller, and in an alloy it also counts how the atoms share the space.", "Our own script averages the atoms' charges, and gives any maximum of the density on a bond between two like atoms of a non-metal or metalloid to those atoms.", "Electrons between the atoms, as in an electride, count as an atom's unless the density has a maximum there.", "The values leave out spin–orbit coupling.", "The remaining notes are on the crystal's structure and ground state.", "r²SCAN can give a metal moments that are too large, or that the real one lacks, and can choose the wrong order."], "caution": "The crystal's structure or ground state is in some doubt; see the notes after the results.", "structure": {"cell": {"a": 3.622, "c": 7.177}, "sites": [["Ni", "1a", 0, 0, 0], ["Ni", "1b", 0, 0, 0.5], ["Ni", "4i", 0, 0.5, 0.2362], ["Al", "1c", 0.5, 0.5, 0], ["Sn", "1d", 0.5, 0.5, 0.5]], "relaxed_in": "r²SCAN", "starting_structure": "a calculated one, made by putting other elements into a structure from the Materials Project or the Crystallography Open Database and relaxing it with the learned potential PET-OMat"}, "values": {"mean_charges_e": {"Ni": -0.43, "Al": 2.01, "Sn": 0.58}, "charges_of_unlike_sites_e": {"Ni1": -0.48, "Ni2": -0.24, "Ni3": -0.47}, "mean_basin_volumes_Å3": {"Ni": 12.4, "Al": 5.2, "Sn": 14.6}}, "ground_state": {"method": "r²SCAN", "program": "our DFT code", "energy_above_hull_meV_per_atom": 12, "magnetic_order": "antiferromagnetic", "kind_of_order_is_decided_in_this_method": false}, "notes_on_the_results": {"notes": ["The remaining notes are on the crystal's structure and ground state.", "The magnetic order is undecided, since the lowest states are too close to rank with confidence."]}, "run_times": {"this_property": ["Our DFT code, r²SCAN single point with Bader charges (16 atoms, 484 k-points, spin-polarised): 34 s on 16 vCPUs (AMD EPYC)."]}}